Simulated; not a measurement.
{"formula": "Na2Pd2USe4", "space_group": "C2/m", "property": "altermagnetism and spin splitting", "method": {"name": "r²SCAN", "program": "dft", "known_error": "Its classing of a given order agreed with a second analysis for all 137 antiferromagnets in our tests, so it is as sure as the calculated order and structure."}, "notes": ["The values leave out spin–orbit coupling.", "The remaining notes are on the crystal's structure and ground state.", "A partly filled 5f shell has several states in r²SCAN, and a calculation can end in one that is up to 0.1 eV per atom above the lowest, with another gap and another ranking of the magnetic orders. In our tests, r²SCAN's volumes for metals with moments on uranium ran from 4% too small to 7% too large.", "The moments on uranium are the spins alone, without the orbital moment, which opposes the spin and is usually as large or larger. The real moments on uranium, and their order, may be quite different, and in many such metals they vanish.", "DFT can miss strong correlation in the 5f bands of uranium, so the real states at the Fermi level may be quite different.", "r²SCAN can give a metal moments that are too large, or that the real one lacks, and can choose the wrong order."], "values": {"is_altermagnet": false, "largest_spin_moment_within_a_sphere_μB": 1.61}, "structure": {"cell": {"a": 14.572, "b": 4.05, "c": 7.446, "beta": 111.99}, "sites": [["Na", "4i", 0.1335, 0, 0.5758], ["Pd", "4i", 0.3079, 0, 0.973], ["U", "2a", 0, 0, 0], ["Se", "4i", 0.2021, 0, 0.2276], ["Se", "4i", 0.4844, 0, 0.2519]], "relaxed_in": "r²SCAN", "starting_structure": "a calculated one from the Alexandria database"}, "ground_state": {"method": "r²SCAN", "program": "dft", "energy_above_hull_meV_per_atom": 76, "magnetic_order": "antiferromagnetic"}, "notes_on_the_results": {"notes": ["In the calculated order, spins are opposed in all of the U–U pairs at 4.05 Å. The real crystal's pattern can be another.", "It isn't an altermagnet, since a translation takes one spin's atoms to the other's, which makes the two spins' bands the same at every k-point. None of the orders that were searched is one."]}}